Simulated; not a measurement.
{"material": "amorphous Si₃N₄ on InAs", "family": "amorphous insulators on silicon, germanium and other cubic channels", "design": {"channel": "InAs", "host": "Si", "guest": null, "share": 0.1, "nitrogen": 1}, "what": "one periodic stack of amorphous Si₃N₄ and InAs(001), with two interfaces", "formula": "In48As40N124Si87", "method": "A stack is periodic, with two abrupt interfaces on InAs(001), and has no native oxide, interlayer, hydrogen or fixed charge. Both of the channel's faces end in In. The insulator has just enough extra anions to take the electrons of the faces' cut bonds. The insulator was melted and quenched between the faces by the learned potential PET-MAD, with every mass set to 25 u, under restraints that keep the channel whole, its back bonds free of anions, the anions apart and the film unpolarised. Then r²SCAN relaxed it for up to about eight steps at one k-point, with the channel's inner planes held, and lined up the two sides by the potentials at their atoms. The insulator's edges are medians over 4 cells of the glass alone, which PET-MAD quenched and r²SCAN relaxed. They are from PBE0 with 1/ε∞ of exact exchange, in one snapshot of PET-MAD's zero-point and 300 K vibrations. The channel's edges are HSE06's at r²SCAN's lattice, with the valence edge raised as spin–orbit coupling raises r²SCAN's. The code is our DFT code, but for the channel's lattice and spin–orbit shift and the glass's ε∞, which are VASP's.", "check_against_measurements": {"summary": "This method failed its check, against internal photoemission from one group on 12 channels and photoemission from seven groups on silicon. Between channels, a change in the insulator's conduction edge over the channel's valence edge was 0.68 eV off (root mean square), where 0.5 was allowed and predicting no change gives 0.70. A change of insulator was 0.69 eV off for electrons, against 0.64, and 0.87 for holes, against 0.92. Without silica, both were about twice as far off as predicting no change. Against internal photoemission, the conduction edges of insulators other than silica lay 0.5 eV too low on silicon, on average, and 0.5 eV too high on germanium. Barriers for holes were 0.7 eV too high on average, and Al₂O₃'s and HfO₂'s on silicon 0.9 to 2.3 eV too high. Nine of the alloy channels weren't compared, SiGe among them. The channel's gap, which the barrier for electrons subtracts, is unchecked, as are the density, the permittivity and the bonds.", "properties": {}}, "caveats": ["The potential feels no long-range field, and it sets where the ions near the interface end up, and so the interface's dipole. Melting eight pairs again in r²SCAN moved their mean barriers by up to 0.7 eV, and the standard errors leave that out.", "A stack has a gap if r²SCAN gives it over 0.3 eV at its one k-point. The others are averaged in, and the mean is unsound if they are the majority.", "By our own rule, a cell is partly crystallised if its cations' strongest Bragg peak is over half a perfect crystal's. Glassy ones have 0.15 to 0.4 of it, and some lie between.", "The hybrid's gaps of these glasses can miss those of real films by about 2 eV either way. Silica's is 9.9 eV against a measured 8.9 (Afanas'ev and Stesmans, 2000)."], "this_stack": {"electron_barrier_ev": 3.766, "hole_barrier_ev": 0.653, "r2scan_gap_at_one_k_point_ev": 0.042}, "mean_of_all_stacks": {"electron_barrier_ev": 3.179, "hole_barrier_ev": 1.24, "percent_with_a_gap": 50.0}, "partly_crystallised": false, "strongest_bragg_peak_of_the_cations": 0.137, "mean_atom_of_the_channel_faces": {"bonds_to_insulator_anions": 1.75, "bonds_to_insulator_cations": 0.312, "bonds_along_the_face": 0.125, "share_with_under_four_bonds": 0.375}, "largest_force_left_ev_angstrom": 0.122, "quench_ps": 13.8, "structure_from_learned_potential": {"lattice_angstrom": [[12.219, 0.0, 0.0], [0.0, 12.219, 0.0], [0.0, 0.0, 33.698]], "sites_fractional": [["In", 0.0085, 0.0343, 0.4469], ["In", 0.2578, 0.2331, 0.4494], ["In", 0.0589, 0.562, 0.4452], ["In", 0.2931, 0.7822, 0.4469], ["In", 0.4487, 0.9556, 0.4455], ["In", 0.7915, 0.2054, 0.4645], ["In", 0.5458, 0.5193, 0.4549], ["In", 0.7541, 0.7627, 0.4696], ["As", 0.1376, 0.3803, 0.4111], ["As", 0.3869, 0.1277, 0.4025], ["As", 0.1282, 0.8883, 0.4095], ["As", 0.3981, 0.627, 0.4053], ["As", 0.6527, 0.365, 0.4152], ["As", 0.8753, 0.1304, 0.3985], ["As", 0.6326, 0.8749, 0.4142], ["As", 0.8841, 0.6477, 0.4124], ["In", 0.0093, 0.2619, 0.3609], ["In", 0.2526, 0.0061, 0.3605], ["In", 0.0032, 0.7585, 0.3624], ["In", 0.2637, 0.5085, 0.3626], ["In", 0.5182, 0.2657, 0.3634], ["In", 0.743, 0.9944, 0.3621], ["In", 0.5122, 0.7568, 0.3621], ["In", 0.7582, 0.504, 0.3666], ["As", 0.125, 0.125, 0.3173], ["As", 0.375, 0.375, 0.3173], ["As", 0.125, 0.625, 0.3173], ["As", 0.375, 0.875, 0.3173], ["As", 0.625, 0.125, 0.3173], ["As", 0.875, 0.375, 0.3173], ["As", 0.625, 0.625, 0.3173], ["As", 0.875, 0.875, 0.3173], ["In", 0.0, 0.0, 0.2719], ["In", 0.25, 0.25, 0.2719], ["In", 0.0, 0.5, 0.2719], ["In", 0.25, 0.75, 0.2719], ["In", 0.5, 0.0, 0.2719], ["In", 0.75, 0.25, 0.2719], ["In", 0.5, 0.5, 0.2719], ["In", 0.75, 0.75, 0.2719], ["As", 0.125, 0.375, 0.2266], ["As", 0.375, 0.125, 0.2266], ["As", 0.125, 0.875, 0.2266], ["As", 0.375, 0.625, 0.2266], ["As", 0.625, 0.375, 0.2266], ["As", 0.875, 0.125, 0.2266], ["As", 0.625, 0.875, 0.2266], ["As", 0.875, 0.625, 0.2266], ["In", 0.0, 0.25, 0.1813], ["In", 0.25, 0.0, 0.1813], ["In", 0.0, 0.75, 0.1813], ["In", 0.25, 0.5, 0.1813], ["In", 0.5, 0.25, 0.1813], ["In", 0.75, 0.0, 0.1813], ["In", 0.5, 0.75, 0.1813], ["In", 0.75, 0.5, 0.1813], ["As", 0.125, 0.125, 0.136], ["As", 0.375, 0.375, 0.136], ["As", 0.125, 0.625, 0.136], ["As", 0.375, 0.875, 0.136], ["As", 0.625, 0.125, 0.136], ["As", 0.875, 0.375, 0.136], ["As", 0.625, 0.625, 0.136], ["As", 0.875, 0.875, 0.136], ["In", 0.9984, 0.0045, 0.0921], ["In", 0.2453, 0.2535, 0.0882], ["In", 0.0019, 0.4979, 0.0908], ["In", 0.2637, 0.7339, 0.0888], ["In", 0.4965, 0.003, 0.0913], ["In", 0.756, 0.2485, 0.0913], ["In", 0.4978, 0.5035, 0.0885], ["In", 0.7418, 0.7549, 0.0918], ["As", 0.1214, 0.3805, 0.0407], ["As", 0.3644, 0.116, 0.0419], ["As", 0.1322, 0.8784, 0.0503], ["As", 0.3904, 0.6265, 0.0373], ["As", 0.6464, 0.3871, 0.0471], ["As", 0.8924, 0.1355, 0.044], ["As", 0.6352, 0.8934, 0.0449], ["As", 0.8612, 0.6193, 0.0492], ["In", 0.9969, 0.2648, 0.9905], ["In", 0.2581, 0.9516, 0.9938], ["In", 0.9888, 0.7583, 0.016], ["In", 0.2591, 0.4948, 0.9938], ["In", 0.5324, 0.228, 0.0179], ["In", 0.7593, 0.0242, 0.0002], ["In", 0.4706, 0.8595, 0.9966], ["In", 0.7942, 0.4877, 0.9897], ["N", 0.989, 0.7456, 0.8276], ["Si", 0.5296, 0.3523, 0.6584], ["Si", 0.4411, 0.9446, 0.8318], ["N", 0.7501, 0.2503, 0.74], ["N", 0.4019, 0.0311, 0.8715], ["N", 0.6212, 0.434, 0.8616], ["Si", 0.9842, 0.6241, 0.8532], ["N", 0.155, 0.3293, 0.5691], ["N", 0.1525, 0.9042, 0.6081], ["N", 0.6437, 0.1496, 0.973], ["Si", 0.1519, 0.4515, 0.7428], ["Si", 0.9168, 0.8894, 0.5532], ["N", 0.8174, 0.4514, 0.519], ["N", 0.9488, 0.1371, 0.4922], ["N", 0.0867, 0.2261, 0.9366], ["Si", 0.908, 0.8652, 0.8343], ["Si", 0.3353, 0.0667, 0.5273], ["Si", 0.6091, 0.6348, 0.5895], ["N", 0.0341, 0.9433, 0.5341], ["N", 0.6626, 0.9754, 0.7691], ["Si", 0.3257, 0.8044, 0.6885], ["Si", 0.5418, 0.7886, 0.8793], ["Si", 0.0299, 0.3265, 0.5987], ["Si", 0.1058, 0.8294, 0.8202], ["N", 0.9057, 0.6028, 0.6775], ["Si", 0.8564, 0.1049, 0.6143], ["Si", 0.4031, 0.1734, 0.8779], ["N", 0.3852, 0.8122, 0.7345], ["N", 0.5841, 0.362, 0.9533], ["N", 0.8669, 0.042, 0.5642], ["N", 0.815, 0.9262, 0.9534], ["Si", 0.7681, 0.0409, 0.7933], ["N", 0.5572, 0.7669, 0.571], ["N", 0.9004, 0.0038, 0.6481], ["N", 0.1619, 0.4255, 0.8986], ["N", 0.1351, 0.058, 0.6661], ["Si", 0.9534, 0.4903, 0.7019], ["Si", 0.7719, 0.7302, 0.8751], ["N", 0.8821, 0.3737, 0.6888], ["Si", 0.2082, 0.948, 0.6559], ["N", 0.243, 0.5004, 0.6198], ["N", 0.7921, 0.9269, 0.8194], ["N", 0.2249, 0.5181, 0.7765], ["Si", 0.1288, 0.6328, 0.5244], ["N", 0.1511, 0.3214, 0.7643], ["N", 0.3525, 0.9199, 0.6594], ["N", 0.2985, 0.6274, 0.8783], ["N", 0.7206, 0.1538, 0.8208], ["Si", 0.0072, 0.0254, 0.7742], ["Si", 0.1906, 0.5658, 0.9048], ["Si", 0.9362, 0.8784, 0.9331], ["N", 0.6145, 0.5749, 0.7899], ["Si", 0.6111, 0.4573, 0.9124], ["N", 0.7156, 0.8556, 0.6169], ["Si", 0.5721, 0.0803, 0.52], ["N", 0.0912, 0.5235, 0.6863], ["Si", 0.3085, 0.5971, 0.5024], ["Si", 0.7421, 0.3599, 0.705], ["N", 0.6778, 0.0433, 0.8992], ["N", 0.8176, 0.8772, 0.5171], ["N", 0.0282, 0.9601, 0.7296], ["N", 0.6133, 0.3573, 0.7959], ["N", 0.8958, 0.1581, 0.8923], ["N", 0.0888, 0.1376, 0.7764], ["Si", 0.4347, 0.7025, 0.5623], ["Si", 0.6033, 0.0866, 0.5947], ["N", 0.1291, 0.7494, 0.5522], ["N", 0.6397, 0.987, 0.5556], ["Si", 0.2549, 0.4366, 0.5732], ["N", 0.8574, 0.621, 0.8779], ["Si", 0.6929, 0.2697, 0.9508], ["Si", 0.8828, 0.2104, 0.7465], ["N", 0.4658, 0.4763, 0.6657], ["Si", 0.1023, 0.8388, 0.7287], ["Si", 0.0522, 0.2647, 0.795], ["N", 0.4455, 0.2907, 0.6909], ["N", 0.1253, 0.0769, 0.8732], ["N", 0.5374, 0.6429, 0.7154], ["Si", 0.0366, 0.6362, 0.9426], ["N", 0.5262, 0.2763, 0.6159], ["N", 0.7222, 0.2611, 0.9005], ["Si", 0.0484, 0.4014, 0.8676], ["Si", 0.9653, 0.2746, 0.6669], ["Si", 0.441, 0.2499, 0.5761], ["Si", 0.2641, 0.8025, 0.5511], ["N", 0.7267, 0.5137, 0.9304], ["N", 0.9507, 0.4334, 0.5775], ["Si", 0.1435, 0.9788, 0.5654], ["N", 0.4444, 0.0215, 0.7907], ["N", 0.0122, 0.5759, 0.5085], ["Si", 0.7497, 0.1463, 0.8727], ["Si", 0.3876, 0.4139, 0.7051], ["N", 0.6679, 0.7909, 0.9043], ["N", 0.5461, 0.1684, 0.5572], ["N", 0.4661, 0.4748, 0.9107], ["N", 0.355, 0.8323, 0.8241], ["N", 0.2421, 0.1607, 0.5039], ["N", 0.594, 0.4314, 0.5157], ["Si", 0.3201, 0.776, 0.7786], ["N", 0.7313, 0.7324, 0.8269], ["N", 0.1724, 0.5996, 0.9548], ["N", 0.1016, 0.1147, 0.564], ["Si", 0.3924, 0.9539, 0.9149], ["Si", 0.4061, 0.1593, 0.7952], ["N", 0.9375, 0.2226, 0.6185], ["Si", 0.6697, 0.7804, 0.6589], ["N", 0.5339, 0.985, 0.6189], ["N", 0.2281, 0.5409, 0.5402], ["Si", 0.4481, 0.3442, 0.9358], ["N", 0.566, 0.8873, 0.8438], ["N", 0.7201, 0.568, 0.5694], ["N", 0.0031, 0.4906, 0.7494], ["N", 0.4049, 0.5079, 0.4924], ["N", 0.4894, 0.5757, 0.5695], ["Si", 0.1905, 0.1858, 0.853], ["Si", 0.5202, 0.6747, 0.8061], ["N", 0.0804, 0.341, 0.646], ["Si", 0.5153, 0.3633, 0.8333], ["Si", 0.3584, 0.517, 0.7849], ["N", 0.9343, 0.5465, 0.9542], ["N", 0.6664, 0.3269, 0.6644], ["Si", 0.0428, 0.651, 0.6742], ["N", 0.9196, 0.3986, 0.8921], ["N", 0.2788, 0.2318, 0.8886], ["Si", 0.2046, 0.206, 0.5523], ["N", 0.3835, 0.3747, 0.5602], ["Si", 0.4891, 0.6137, 0.669], ["Si", 0.7539, 0.6405, 0.788], ["N", 0.926, 0.3082, 0.7834], ["Si", 0.6815, 0.4635, 0.8165], ["Si", 0.8719, 0.7121, 0.709], ["Si", 0.6644, 0.8609, 0.8058], ["Si", 0.2176, 0.196, 0.7674], ["N", 0.4643, 0.2328, 0.8366], ["Si", 0.6618, 0.2374, 0.7805], ["N", 0.5647, 0.8457, 0.6866], ["N", 0.9374, 0.8185, 0.5971], ["N", 0.1928, 0.8406, 0.6908], ["Si", 0.9441, 0.4812, 0.5307], ["N", 0.4965, 0.9819, 0.9472], ["Si", 0.8582, 0.5193, 0.9126], ["Si", 0.1554, 0.9569, 0.8984], ["N", 0.4152, 0.4657, 0.8298], ["Si", 0.4211, 0.5554, 0.8704], ["N", 0.4427, 0.4626, 0.748], ["N", 0.4524, 0.0385, 0.5014], ["N", 0.0164, 0.9394, 0.8146], ["N", 0.0127, 0.7447, 0.7105], ["Si", 0.5229, 0.7748, 0.73], ["N", 0.862, 0.8524, 0.8859], ["N", 0.6686, 0.6234, 0.4838], ["N", 0.3422, 0.1836, 0.7476], ["N", 0.1951, 0.6506, 0.4766], ["Si", 0.9326, 0.4527, 0.7909], ["N", 0.1788, 0.8423, 0.8671], ["N", 0.8292, 0.3071, 0.9632], ["Si", 0.7962, 0.4436, 0.5731], ["Si", 0.5743, 0.5257, 0.7413], ["Si", 0.3074, 0.7719, 0.8686], ["N", 0.5438, 0.1781, 0.7614], ["N", 0.2609, 0.9648, 0.9323], ["N", 0.9576, 0.1748, 0.7023], ["N", 0.3217, 0.7331, 0.5912], ["N", 0.6026, 0.6596, 0.6401], ["Si", 0.0264, 0.1162, 0.9069], ["N", 0.3166, 0.3501, 0.9564], ["N", 0.4804, 0.2028, 0.9187], ["Si", 0.8474, 0.8732, 0.6364], ["Si", 0.7604, 0.0019, 0.5287], ["Si", 0.5699, 0.0924, 0.933], ["N", 0.5718, 0.7822, 0.7775], ["Si", 0.2112, 0.307, 0.9237], ["N", 0.6833, 0.4678, 0.7235], ["Si", 0.4861, 0.9583, 0.6671], ["Si", 0.5459, 0.0346, 0.7552], ["N", 0.0133, 0.4972, 0.8311], ["N", 0.3562, 0.7296, 0.5191], ["N", 0.2502, 0.4116, 0.7017], ["Si", 0.6746, 0.2718, 0.6185], ["N", 0.3311, 0.1572, 0.5699], ["N", 0.7429, 0.3304, 0.5841], ["N", 0.0697, 0.627, 0.8923], ["Si", 0.9881, 0.0803, 0.5352], ["Si", 0.1754, 0.4386, 0.6603], ["N", 0.4131, 0.8194, 0.9005], ["N", 0.2657, 0.9447, 0.5413], ["N", 0.6964, 0.0891, 0.4958], ["N", 0.8814, 0.0861, 0.7703], ["N", 0.0841, 0.2798, 0.8442], ["N", 0.5147, 0.6622, 0.8578], ["N", 0.3892, 0.6529, 0.7887], ["Si", 0.7389, 0.9169, 0.9107], ["Si", 0.6044, 0.886, 0.5897], ["Si", 0.4732, 0.4668, 0.5355], ["N", 0.5008, 0.0533, 0.7051], ["N", 0.7168, 0.1351, 0.6177], ["N", 0.2709, 0.1632, 0.8135], ["Si", 0.2627, 0.6463, 0.6268], ["Si", 0.8602, 0.2863, 0.9112], ["N", 0.0312, 0.9784, 0.9252], ["Si", 0.4547, 0.182, 0.7191], ["N", 0.8034, 0.6991, 0.7497], ["N", 0.1206, 0.6885, 0.633], ["N", 0.3537, 0.6749, 0.666], ["Si", 0.0785, 0.7861, 0.6001], ["N", 0.8038, 0.7961, 0.6763], ["Si", 0.0118, 0.0456, 0.6865], ["N", 0.8062, 0.5099, 0.8015], ["N", 0.1764, 0.8058, 0.7751], ["N", 0.9967, 0.7679, 0.9545], ["Si", 0.6949, 0.5266, 0.5181]]}, "structure_after_r2scan": {"lattice_angstrom": [[12.219, 0.0, 0.0], [0.0, 12.219, 0.0], [0.0, 0.0, 33.698]], "sites_fractional": [["In", 0.0038, 0.0276, 0.4493], ["In", 0.2536, 0.2236, 0.4538], ["In", 0.0431, 0.5448, 0.4452], ["In", 0.2853, 0.7669, 0.451], ["In", 0.4355, 0.9407, 0.4449], ["In", 0.7789, 0.1858, 0.4701], ["In", 0.5278, 0.5026, 0.4541], ["In", 0.7383, 0.7395, 0.4708], ["As", 0.1341, 0.3697, 0.4123], ["As", 0.3819, 0.1226, 0.4043], ["As", 0.1221, 0.8801, 0.4121], ["As", 0.3898, 0.6195, 0.4057], ["As", 0.6448, 0.3559, 0.415], ["As", 0.869, 0.1283, 0.4016], ["As", 0.6268, 0.8661, 0.415], ["As", 0.875, 0.6398, 0.412], ["In", 0.0043, 0.2566, 0.3624], ["In", 0.246, 0.0001, 0.3628], ["In", 0.999, 0.7554, 0.3638], ["In", 0.2567, 0.5011, 0.3636], ["In", 0.5116, 0.2597, 0.3642], ["In", 0.7398, 0.99, 0.3639], ["In", 0.5065, 0.7512, 0.3631], ["In", 0.7508, 0.4966, 0.3676], ["As", 0.125, 0.125, 0.3173], ["As", 0.375, 0.375, 0.3173], ["As", 0.125, 0.625, 0.3173], ["As", 0.375, 0.875, 0.3173], ["As", 0.625, 0.125, 0.3173], ["As", 0.875, 0.375, 0.3173], ["As", 0.625, 0.625, 0.3173], ["As", 0.875, 0.875, 0.3173], ["In", 0.0, 0.0, 0.2719], ["In", 0.25, 0.25, 0.2719], ["In", 0.0, 0.5, 0.2719], ["In", 0.25, 0.75, 0.2719], ["In", 0.5, 0.0, 0.2719], ["In", 0.75, 0.25, 0.2719], ["In", 0.5, 0.5, 0.2719], ["In", 0.75, 0.75, 0.2719], ["As", 0.125, 0.375, 0.2266], ["As", 0.375, 0.125, 0.2266], ["As", 0.125, 0.875, 0.2266], ["As", 0.375, 0.625, 0.2266], ["As", 0.625, 0.375, 0.2266], ["As", 0.875, 0.125, 0.2266], ["As", 0.625, 0.875, 0.2266], ["As", 0.875, 0.625, 0.2266], ["In", 0.0, 0.25, 0.1813], ["In", 0.25, 0.0, 0.1813], ["In", 0.0, 0.75, 0.1813], ["In", 0.25, 0.5, 0.1813], ["In", 0.5, 0.25, 0.1813], ["In", 0.75, 0.0, 0.1813], ["In", 0.5, 0.75, 0.1813], ["In", 0.75, 0.5, 0.1813], ["As", 0.125, 0.125, 0.136], ["As", 0.375, 0.375, 0.136], ["As", 0.125, 0.625, 0.136], ["As", 0.375, 0.875, 0.136], ["As", 0.625, 0.125, 0.136], ["As", 0.875, 0.375, 0.136], ["As", 0.625, 0.625, 0.136], ["As", 0.875, 0.875, 0.136], ["In", 0.9993, 0.0022, 0.0921], ["In", 0.2424, 0.2532, 0.0889], ["In", 0.9999, 0.4989, 0.0908], ["In", 0.2594, 0.7426, 0.0876], ["In", 0.4932, 0.0019, 0.0904], ["In", 0.7567, 0.246, 0.0916], ["In", 0.4967, 0.5099, 0.0877], ["In", 0.7456, 0.7517, 0.0924], ["As", 0.1106, 0.3695, 0.0416], ["As", 0.3557, 0.1167, 0.0409], ["As", 0.1303, 0.8864, 0.0455], ["As", 0.3792, 0.6275, 0.0324], ["As", 0.6405, 0.3822, 0.0479], ["As", 0.883, 0.1243, 0.044], ["As", 0.6276, 0.8834, 0.0459], ["As", 0.8574, 0.6141, 0.0487], ["In", 0.9784, 0.2541, 0.9899], ["In", 0.2178, 0.0108, 0.9875], ["In", 0.9889, 0.7525, 0.0166], ["In", 0.2457, 0.4723, 0.9927], ["In", 0.5231, 0.228, 0.0156], ["In", 0.751, 0.009, 0.9997], ["In", 0.4896, 0.8122, 0.992], ["In", 0.7743, 0.472, 0.9914], ["N", 0.9705, 0.7172, 0.8298], ["Si", 0.5115, 0.3246, 0.6591], ["Si", 0.4228, 0.9132, 0.8334], ["N", 0.7301, 0.2203, 0.7407], ["N", 0.3856, 0.9988, 0.874], ["N", 0.6021, 0.4037, 0.8629], ["Si", 0.9646, 0.5943, 0.8545], ["N", 0.1352, 0.3028, 0.5698], ["N", 0.1339, 0.875, 0.6098], ["N", 0.6269, 0.1227, 0.9747], ["Si", 0.1287, 0.4256, 0.7405], ["Si", 0.8982, 0.8625, 0.5547], ["N", 0.7984, 0.4259, 0.5187], ["N", 0.9326, 0.1171, 0.4963], ["N", 0.0778, 0.1892, 0.9413], ["Si", 0.8894, 0.8362, 0.8355], ["Si", 0.3159, 0.0402, 0.5282], ["Si", 0.5902, 0.605, 0.5903], ["N", 0.0153, 0.9174, 0.536], ["N", 0.6426, 0.9432, 0.7707], ["Si", 0.3064, 0.7745, 0.6902], ["Si", 0.5233, 0.7563, 0.8804], ["Si", 0.01, 0.2998, 0.5994], ["Si", 0.0866, 0.8009, 0.8214], ["N", 0.8878, 0.5741, 0.6786], ["Si", 0.8354, 0.0772, 0.6159], ["Si", 0.3859, 0.1409, 0.8795], ["N", 0.3656, 0.7812, 0.7362], ["N", 0.5657, 0.3311, 0.9547], ["N", 0.8469, 0.0138, 0.5661], ["N", 0.7976, 0.8981, 0.9551], ["Si", 0.7491, 0.0094, 0.7941], ["N", 0.5386, 0.7377, 0.5724], ["N", 0.8812, 0.975, 0.6495], ["N", 0.1424, 0.3945, 0.9007], ["N", 0.1157, 0.0278, 0.668], ["Si", 0.9325, 0.4613, 0.703], ["Si", 0.753, 0.6996, 0.8766], ["N", 0.8628, 0.3443, 0.6903], ["Si", 0.1891, 0.9169, 0.6574], ["N", 0.2227, 0.4727, 0.6202], ["N", 0.7732, 0.8961, 0.8206], ["N", 0.2037, 0.4762, 0.7784], ["Si", 0.1099, 0.6071, 0.5248], ["N", 0.1325, 0.2954, 0.7657], ["N", 0.3329, 0.8904, 0.6612], ["N", 0.2789, 0.5963, 0.8799], ["N", 0.7006, 0.1219, 0.8219], ["Si", 0.9879, 0.9975, 0.775], ["Si", 0.1703, 0.5356, 0.9059], ["Si", 0.9176, 0.8487, 0.9341], ["N", 0.5944, 0.5446, 0.7911], ["Si", 0.592, 0.4283, 0.9131], ["N", 0.6959, 0.8256, 0.6183], ["Si", 0.5534, 0.0546, 0.5217], ["N", 0.0769, 0.4952, 0.6901], ["Si", 0.2897, 0.5722, 0.5026], ["Si", 0.7228, 0.33, 0.7055], ["N", 0.6573, 0.0121, 0.9018], ["N", 0.7992, 0.8516, 0.5186], ["N", 0.0101, 0.9317, 0.731], ["N", 0.5938, 0.3257, 0.7973], ["N", 0.8792, 0.1271, 0.8942], ["N", 0.0707, 0.1113, 0.7771], ["Si", 0.4161, 0.6744, 0.5633], ["Si", 0.5835, 0.0575, 0.5962], ["N", 0.1095, 0.7218, 0.5537], ["N", 0.6201, 0.9586, 0.5567], ["Si", 0.2349, 0.4098, 0.5731], ["N", 0.839, 0.5911, 0.8798], ["Si", 0.6769, 0.2401, 0.9509], ["Si", 0.8634, 0.1815, 0.7474], ["N", 0.4459, 0.4467, 0.6673], ["Si", 0.0825, 0.8095, 0.7302], ["Si", 0.0324, 0.2371, 0.7968], ["N", 0.4303, 0.26, 0.692], ["N", 0.1087, 0.0475, 0.8754], ["N", 0.5182, 0.6118, 0.7167], ["Si", 0.0168, 0.6071, 0.9441], ["N", 0.5072, 0.2541, 0.6159], ["N", 0.7033, 0.2298, 0.9009], ["Si", 0.0297, 0.3721, 0.8687], ["Si", 0.9459, 0.2462, 0.6678], ["Si", 0.4218, 0.2239, 0.5766], ["Si", 0.2448, 0.7749, 0.5527], ["N", 0.7072, 0.4846, 0.9316], ["N", 0.9298, 0.4043, 0.5775], ["Si", 0.1252, 0.9518, 0.5672], ["N", 0.4252, 0.9902, 0.7926], ["N", 0.9933, 0.55, 0.5085], ["Si", 0.7283, 0.114, 0.8734], ["Si", 0.369, 0.3819, 0.706], ["N", 0.6483, 0.7596, 0.9068], ["N", 0.5271, 0.1406, 0.5593], ["N", 0.4472, 0.444, 0.9121], ["N", 0.3368, 0.8006, 0.8259], ["N", 0.2199, 0.1333, 0.5043], ["N", 0.575, 0.4056, 0.5152], ["Si", 0.3003, 0.7456, 0.78], ["N", 0.7121, 0.7023, 0.8286], ["N", 0.1535, 0.5722, 0.9556], ["N", 0.084, 0.0877, 0.5665], ["Si", 0.3732, 0.9213, 0.917], ["Si", 0.3889, 0.1284, 0.7963], ["N", 0.9181, 0.1943, 0.6198], ["Si", 0.6499, 0.7496, 0.66], ["N", 0.5147, 0.955, 0.6203], ["N", 0.2087, 0.5137, 0.5398], ["Si", 0.4296, 0.3135, 0.9364], ["N", 0.5472, 0.8558, 0.8457], ["N", 0.7007, 0.5373, 0.5703], ["N", 0.9817, 0.4613, 0.7505], ["N", 0.386, 0.4832, 0.4916], ["N", 0.4707, 0.5474, 0.5695], ["Si", 0.173, 0.1565, 0.8546], ["Si", 0.4975, 0.6432, 0.807], ["N", 0.059, 0.3161, 0.6469], ["Si", 0.4963, 0.3311, 0.8349], ["Si", 0.3397, 0.4819, 0.7864], ["N", 0.9159, 0.5147, 0.9561], ["N", 0.6492, 0.302, 0.664], ["Si", 0.0245, 0.6225, 0.6762], ["N", 0.9024, 0.3674, 0.8937], ["N", 0.2622, 0.2016, 0.8904], ["Si", 0.1846, 0.1793, 0.5532], ["N", 0.363, 0.3478, 0.5594], ["Si", 0.469, 0.5843, 0.6701], ["Si", 0.7337, 0.6102, 0.7895], ["N", 0.9063, 0.2791, 0.7851], ["Si", 0.661, 0.4332, 0.8173], ["Si", 0.8519, 0.6834, 0.7104], ["Si", 0.6449, 0.8295, 0.8072], ["Si", 0.2004, 0.1679, 0.7692], ["N", 0.4466, 0.2003, 0.8385], ["Si", 0.642, 0.2066, 0.7812], ["N", 0.5442, 0.8144, 0.6877], ["N", 0.9179, 0.7906, 0.5985], ["N", 0.1734, 0.811, 0.6926], ["Si", 0.9245, 0.4567, 0.5313], ["N", 0.4727, 0.9515, 0.9519], ["Si", 0.84, 0.4879, 0.914], ["Si", 0.1366, 0.9256, 0.8996], ["N", 0.395, 0.4325, 0.8315], ["Si", 0.401, 0.524, 0.8713], ["N", 0.4232, 0.43, 0.7494], ["N", 0.4337, 0.0169, 0.5023], ["N", 0.9978, 0.9114, 0.8157], ["N", 0.9924, 0.716, 0.7125], ["Si", 0.5034, 0.7438, 0.7313], ["N", 0.8422, 0.8232, 0.8875], ["N", 0.6504, 0.6015, 0.4852], ["N", 0.3235, 0.1536, 0.749], ["N", 0.1774, 0.6298, 0.4774], ["Si", 0.9122, 0.4237, 0.7922], ["N", 0.1606, 0.8125, 0.8686], ["N", 0.8111, 0.2763, 0.9632], ["Si", 0.7765, 0.4124, 0.5727], ["Si", 0.554, 0.4946, 0.7425], ["Si", 0.2888, 0.7404, 0.87], ["N", 0.5234, 0.1464, 0.7631], ["N", 0.2422, 0.9315, 0.9343], ["N", 0.9388, 0.1463, 0.7034], ["N", 0.3024, 0.7032, 0.5922], ["N", 0.5829, 0.6293, 0.6412], ["Si", 0.009, 0.085, 0.9089], ["N", 0.2999, 0.3217, 0.9581], ["N", 0.4605, 0.1699, 0.9212], ["Si", 0.8272, 0.8439, 0.6378], ["Si", 0.7416, 0.9756, 0.5302], ["Si", 0.5511, 0.0619, 0.9357], ["N", 0.5503, 0.7512, 0.7792], ["Si", 0.1957, 0.2778, 0.9252], ["N", 0.6652, 0.437, 0.7256], ["Si", 0.4668, 0.9273, 0.6682], ["Si", 0.5259, 0.0024, 0.7564], ["N", 0.994, 0.4676, 0.8324], ["N", 0.3381, 0.7041, 0.5201], ["N", 0.2318, 0.3801, 0.7022], ["Si", 0.6558, 0.2446, 0.6182], ["N", 0.3121, 0.1319, 0.5703], ["N", 0.7248, 0.2965, 0.5822], ["N", 0.0491, 0.5951, 0.894], ["Si", 0.9694, 0.0541, 0.5382], ["Si", 0.1574, 0.4098, 0.6608], ["N", 0.3948, 0.7874, 0.9028], ["N", 0.2473, 0.9177, 0.543], ["N", 0.6787, 0.0652, 0.4978], ["N", 0.8622, 0.0572, 0.7715], ["N", 0.0668, 0.2504, 0.8457], ["N", 0.4936, 0.6309, 0.859], ["N", 0.3645, 0.6194, 0.7903], ["Si", 0.7205, 0.8863, 0.9125], ["Si", 0.5854, 0.8571, 0.5908], ["Si", 0.4537, 0.4398, 0.5349], ["N", 0.4823, 0.022, 0.7065], ["N", 0.6959, 0.1067, 0.6197], ["N", 0.2529, 0.135, 0.8149], ["Si", 0.2434, 0.618, 0.628], ["Si", 0.841, 0.2549, 0.9117], ["N", 0.0138, 0.9487, 0.9273], ["Si", 0.4359, 0.1509, 0.72], ["N", 0.7837, 0.6704, 0.7515], ["N", 0.1005, 0.6589, 0.6346], ["N", 0.3341, 0.6456, 0.6675], ["Si", 0.0586, 0.7569, 0.6014], ["N", 0.7836, 0.7669, 0.6778], ["Si", 0.9903, 0.0159, 0.6874], ["N", 0.786, 0.4801, 0.8035], ["N", 0.1572, 0.7766, 0.7767], ["N", 0.9781, 0.7388, 0.9554], ["Si", 0.6754, 0.5009, 0.5184]]}, "definitions": "The barrier for holes is the channel's valence edge less the insulator's, and that for electrons is the insulator's conduction edge less the channel's. By our own rule, the glass's valence edge passes over one filled level for every 20 anions, which in oxides usually puts it 0.2 to 0.7 eV under the highest, and with nitrogen can put it further. Its conduction edge passes over up to as many empty levels that are spread over fewer than ten atoms.", "run_times": ["r²SCAN and HSE06 on the channel's crystal in our DFT code (8 atoms): 52 s on 16 vCPUs (AMD EPYC).", "melt, quench and vibrations of the glass with PET-MAD, 6 runs (133 atoms): 1,193 to 2,616 s each on 4 vCPUs (AMD EPYC, Intel Xeon).", "r²SCAN relaxation of the glass in our DFT code, 4 runs (133 atoms): 79 to 290 s each on 16 vCPUs (AMD EPYC, Intel Xeon).", "levels of the glass in our DFT code, once with HSE06 and twice with dielectric-dependent PBE0, 4 runs (133 atoms): 159 to 554 s each on 16 vCPUs (AMD EPYC).", "r²SCAN relaxation of the glass in our DFT code, with no result, 2 runs: 426 to 489 s each on 16 vCPUs (AMD EPYC, Intel Xeon).", "melt and quench of the insulator on the channel with PET-MAD, 10 runs (299 atoms): 813 to 1,585 s each on 16 vCPUs (Intel Xeon).", "r²SCAN relaxation of the stack in our DFT code, 10 runs (299 atoms): 333 to 717 s each on 16 vCPUs (AMD EPYC, Intel Xeon)."]}